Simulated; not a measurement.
{"series": "Guests making the same hops into vacancies of amorphous Ru₄₆W₂₈N₂₆, in which only the guest changes", "guest": "Zn", "host": "amorphous Ru₄₆W₂₈N₂₆", "what": "One Zn atom on a site of Ru or W, hopping into a vacancy of that site's element beside it. A real glass needn't diffuse by vacancies, which can close up, above all when it's warm.", "method": "Plane-wave PAW DFT in our DFT code, in neutral cells at the host's own lattice, with a Gaussian smearing of 0.1 eV and no vibrational terms. r²SCAN relaxed the atoms to about 0.025 eV/Å, and ran climbing-image elastic bands to 0.06, at the one k-point (¼, ¼, ¼) and without the program's default test that a top has only one unstable direction. Its energies are single points with a search for lower electronic states, on a shifted 2×2×2 mesh, with a smooth cutoff centred on 510 eV, and are extrapolated to no smearing. PBEsol and RPBE have the same structures, scaled to the host's volume in that functional, with no relaxation or search of their own, so a very low barrier can come out negative. They start from r²SCAN's state, or for a foreign guest from V to Ni afresh, with a moment on it.", "search": "The learned potential PET-MAD-S 1.6 tried 24 random vacancies, each with up to three of its nearest like atoms. 22 stayed open at both ends of a hop with a barrier, and each took its easiest such hop. r²SCAN ran 12 of them for the host's own atom, and these are among those that it confirmed. So they aren't a fair sample of all its sites, and probably favour that atom over a guest. A guest starts from that atom's band. The potential also relaxed three bowed paths for it, and r²SCAN ran the lowest that went another way, if that was about as low. Other neighbours' hops, and the vacancy's way back round the guest, weren't tried.", "definitions": "The substitution energy is that of exchanging a host atom for the guest, with both elements as reservoirs. It and the binding count from any lower state to which the host relaxed once its atom was put back (host_settled_by_eV). A vacancy's formation energy is against its own element too. The binding is positive where the guest makes the vacancy cheaper to form. The barrier is the path's top over its start. The activation over the host's own atom is the guest's barrier, less that atom's on the same hop and less the binding. An element's reference is its crystal, relaxed in each functional: hexagonal close-packed Zn; hexagonal close-packed Ru; body-centred cubic W. A rate is (kT/h) exp(−barrier/kT), with that prefactor assumed, for a guest that is already at the start. It ignores the hop back, and so is no rate of diffusion. Neighbours lie within 0.45 Å of the sum of the two covalent radii. Charges and volumes are Bader's, and are null where the program warned of unstable basins at or beside the guest, and for Be, whose charges proved erratic. Moments are Hirshfeld's, and in a host that is otherwise no magnet a small one on the cell alone may be an artefact. atoms_near lists those within 3.6 Å of the guest, by their x, y and z from it in Å. band is at the one k-point, and gives each image's distance of the guest from its start in Å, and its energy in eV. Of the other bands, an unfinished one was usually stopped as too high, so its top is no saddle, and one to no well ends under 0.05 eV below its top. band's_warnings are the program's own codes. estimated_change_at_a_relaxed_volume_eV comes from the pressures and the bulk modulus, and isn't included in any value.", "lab_check": "This sort of host hasn't been checked. In metallic glasses, changes between guests in the main method's mean activation over the host's own atom missed those in measured activation energies of diffusion by 105% of their size.", "known_errors": "Sites differ, and one guest's barriers in one host scatter by a median 60% of their mean. A missed path leaves a barrier too high. Twice as many bowed paths from another seed moved 48 barriers by a mean of 0.000 eV (0.0% of their mean size). Going from the one k-point to the mesh moved 1309 barriers of voids and vacancies by a mean of 0.05 eV (5% of their mean size), and a 3×3×3 mesh then moved 16 voids' barriers by a mean of 0.02 eV (1% of their mean size). VASP's r²SCAN, on the same structures, differed from 23 barriers by a mean of 0.005 eV (0.5% of their mean size). The test of a top's order left 13 voids' barriers unchanged, 12 of them in metallic glasses. Three more, in trial cells of nitrides, gave no comparison, as the repeat found a lower start. No larger cell was tried.", "the_host": {"cells": "3 periodic cells with no surface, chosen from four or five for a low energy and no strong Bragg peak, though so small a cell can be partly ordered or demixed. Learned potentials quenched them from the melt (NEP89, under 1 GPa, at about 9 and 30 K/ps; PET-MAD-S 1.6 at about 200 K/ps), with springs to keep hot anions from pairing. The learned PET-MAD-S 1.6 annealed each briefly and kept whichever of 400 or more local disturbances, swaps of unlike atoms among them, lowered it, and r²SCAN relaxed it to about zero stress. Such a glass can still settle further, and a deposited film can be more porous, less pure or crystalline.", "atoms_in_a_cell": {"N": 28, "Ru": 50, "W": 30}, "in_r²SCAN_without_spin": {"density_g_cm3": 13.04, "one_cell's_rough_bulk_modulus_GPa": 260, "states_at_the_Fermi_level_per_eV_and_atom": 0.58, "mean_Bader_charges_e": {"N": -1.32, "Ru": -0.07, "W": 1.34}}}, "over_the_hops": {"on_Ru_sites": {"substitution_energy_eV": {"count": 2, "mean": {"PBEsol": 0.13, "RPBE": 0.12}, "r²SCAN's_range": [0.24], "r²SCAN's_standard_error": 0.19, "methods'_agreement_beyond_0.05_eV": {"on_each_member's_sign": {"agree": 2, "disagree": 0}, "on_each_pair's_order": {"agree": 1, "disagree": 0}}}, "binding_to_the_vacancy_eV": {"count": 2, "mean": {"PBEsol": 0.35, "RPBE": 0.32}, "r²SCAN's_range": [0.37], "r²SCAN's_standard_error": 0.06, "methods'_agreement_beyond_0.05_eV": {"on_each_member's_sign": {"agree": 2, "disagree": 0}, "on_each_pair's_order": {"agree": 1, "disagree": 0}}}, "barrier_eV": {"count": 1, "mean": {"PBEsol": 0.22, "RPBE": 0.16}, "methods'_agreement_beyond_0.05_eV": {"on_each_member's_sign": {"agree": 1, "disagree": 0}}}, "activation_over_the_host's_own_atom_eV": {"count": 1, "mean": {"PBEsol": -0.66, "RPBE": -0.58}, "methods'_agreement_beyond_0.05_eV": {"on_each_member's_sign": {"agree": 1, "disagree": 0}}}}, "on_W_sites": {"substitution_energy_eV": {"count": 2, "mean": {"r²SCAN": 0.91, "PBEsol": 1.23, "RPBE": 0.95}, "r²SCAN's_range": [0.9, 0.92], "r²SCAN's_standard_error": 0.01, "methods'_agreement_beyond_0.05_eV": {"on_each_member's_sign": {"agree": 2, "disagree": 0}, "on_each_pair's_order": {"agree": 0, "disagree": 0, "too_close_to_tell": 1}}}, "binding_to_the_vacancy_eV": {"count": 1, "mean": {"r²SCAN": -0.85, "PBEsol": -0.98, "RPBE": -0.74}, "methods'_agreement_beyond_0.05_eV": {"on_each_member's_sign": {"agree": 1, "disagree": 0}}}, "barrier_eV": {"count": 2, "mean": {"r²SCAN": 0.62, "PBEsol": 0.68, "RPBE": 0.82}, "r²SCAN's_range": [0.34, 0.89], "r²SCAN's_standard_error": 0.27, "methods'_agreement_beyond_0.05_eV": {"on_each_member's_sign": {"agree": 2, "disagree": 0}, "on_each_pair's_order": {"agree": 1, "disagree": 0}}}, "activation_over_the_host's_own_atom_eV": {"count": 1, "mean": {"PBEsol": -0.1}, "methods'_agreement_beyond_0.05_eV": {"on_each_member's_sign": {"agree": 1, "disagree": 0}}}}}, "hops": [{"hop": 1, "cell": 1, "between_sites_of": "W", "no_binding": "The guest's places with and without the vacancy are 1.5 Å apart, so the difference between two sites might count as binding.", "doubts": ["Some of these results are doubtful; see the notes after them."], "barrier_eV": {"r²SCAN": 0.89, "PBEsol": 0.88, "RPBE": 1.14}, "end_over_start_eV": {"r²SCAN": 0.89, "PBEsol": 0.85, "RPBE": 1.14}, "substitution_energy_eV": {"r²SCAN": 0.92, "PBEsol": 1.28, "RPBE": 0.98}, "barrier_of_the_host's_own_atom_eV": {"r²SCAN": 1.16, "PBEsol": 1.02, "RPBE": 1.23}, "vacancy's_formation_energy_with_no_guest_eV": {"PBEsol": 1.94, "RPBE": 1.07}, "log10_of_the_hop's_rate_per_s": {"100 °C": {"r²SCAN": 0.9, "PBEsol": 1.0, "RPBE": -2.5, "spread": 3.5}, "400 °C": {"r²SCAN": 6.5, "PBEsol": 6.6, "RPBE": 4.6, "spread": 2.0}}, "in_r²SCAN": {"with_no_vacancy": {"distance_from_the_site_Å": 1.0, "neighbours": {"N": {"count": 1, "shortest_Å": 2.07, "mean_Å": 2.07}, "Ru": {"count": 6, "shortest_Å": 2.6, "mean_Å": 2.75}, "W": {"count": 1, "shortest_Å": 2.8, "mean_Å": 2.8}}, "charge_e": 0.54, "volume_Å³": 12.3, "moment_μB": 0.0}, "at_the_start": {"neighbours": {"N": {"count": 2, "shortest_Å": 2.0, "mean_Å": 2.05}, "Ru": {"count": 4, "shortest_Å": 2.51}, "W": {"count": 2, "shortest_Å": 2.67, "mean_Å": 2.77}}, "charge_e": 0.64, "volume_Å³": 11.6, "moment_μB": 0.0}, "at_the_top": {"neighbours": {"N": {"count": 4, "shortest_Å": 1.95, "mean_Å": 2.09}, "Ru": {"count": 1, "shortest_Å": 2.94, "mean_Å": 2.94}, "W": {"count": 4, "shortest_Å": 2.85, "mean_Å": 3.03}}, "charge_e": 1.11, "volume_Å³": 11.2, "moment_μB": 0.0, "atoms_near": "N -0.36 -0.62 1.81; N -0.14 1.88 -0.75; N -1.30 -1.62 -0.51; N 0.89 -0.31 -2.04; N 2.61 0.92 -0.24; W 2.44 -1.14 -0.92; Ru -1.28 -2.22 1.45; N -2.15 0.57 -1.96; W -0.42 1.16 -2.81; W 1.58 2.62 -0.41; W -3.01 -0.71 -0.50; N 2.22 -0.66 2.55; W -0.93 3.32 0.80; N 2.16 -2.87 -0.14"}, "moving_most_across_the_top": "N, 6.9 Å from the guest", "at_the_end": {"neighbours": {"N": {"count": 4, "shortest_Å": 1.95, "mean_Å": 2.09}, "Ru": {"count": 1, "shortest_Å": 2.95, "mean_Å": 2.95}, "W": {"count": 4, "shortest_Å": 2.85, "mean_Å": 3.04}}, "charge_e": 1.11, "volume_Å³": 11.1, "moment_μB": 0.0}, "jump_Å": 2.82, "neighbours_left_behind": 5, "other_atoms_that_moved_over_1_Å": [], "band": [[0.0, 0.0], [0.6, 0.11], [1.1, 0.27], [1.6, 0.38], [1.9, 0.62], [2.4, 0.86], [2.8, 0.83], [2.8, 0.83], [2.8, 0.87], [2.8, 0.86]], "moved_with_spin": false, "rise_in_the_cell's_pressure_from_start_to_top_GPa": -0.44, "estimated_change_at_a_relaxed_volume_eV": {"barrier": -0.01}}, "notes_on_the_results": {"doubts": ["The motion across the top is chiefly that of other atoms, so the barrier of the hopping atom's own step may differ.", "The end lies under 0.05 eV below the top, on the band or in the single points, so the guest may fall straight back."]}}, {"hop": 2, "cell": 1, "between_sites_of": "W", "barrier_eV": {"r²SCAN": 0.34, "PBEsol": 0.48, "RPBE": 0.5}, "end_over_start_eV": {"r²SCAN": -0.49, "PBEsol": -0.38, "RPBE": -0.22}, "substitution_energy_eV": {"r²SCAN": 0.9, "PBEsol": 1.18, "RPBE": 0.93}, "binding_to_the_vacancy_eV": {"r²SCAN": -0.85, "PBEsol": -0.98, "RPBE": -0.74}, "activation_over_the_host's_own_atom_eV": {"PBEsol": -0.1}, "barrier_of_the_host's_own_atom_eV": {"r²SCAN": 1.44, "RPBE": 1.39}, "log10_of_the_hop's_rate_per_s": {"100 °C": {"r²SCAN": 8.3, "PBEsol": 6.4, "RPBE": 6.1, "spread": 2.2}, "400 °C": {"r²SCAN": 10.6, "PBEsol": 9.5, "RPBE": 9.4, "spread": 1.2}}, "in_r²SCAN": {"with_no_vacancy": {"distance_from_the_site_Å": 0.2, "neighbours": {"N": {"count": 2, "shortest_Å": 2.12, "mean_Å": 2.18}, "Ru": {"count": 7, "shortest_Å": 2.55, "mean_Å": 2.8}, "W": {"count": 4, "shortest_Å": 2.87, "mean_Å": 3.02}}, "charge_e": 0.7, "volume_Å³": 10.2, "moment_μB": 0.0}, "at_the_start": {"neighbours": {"N": {"count": 2, "shortest_Å": 1.98, "mean_Å": 2.1}, "Ru": {"count": 7, "shortest_Å": 2.7, "mean_Å": 2.85}, "W": {"count": 3, "shortest_Å": 2.97, "mean_Å": 3.07}}, "charge_e": 0.78, "volume_Å³": 10.6, "moment_μB": 0.0}, "at_the_top": {"neighbours": {"N": {"count": 3, "shortest_Å": 1.85, "mean_Å": 1.92}, "Ru": {"count": 3, "shortest_Å": 2.7, "mean_Å": 2.84}, "W": {"count": 2, "shortest_Å": 3.06, "mean_Å": 3.1}}, "charge_e": 1.1, "volume_Å³": 10.8, "moment_μB": 0.0}, "moving_most_across_the_top": "the guest", "at_the_end": {"neighbours": {"N": {"count": 4, "shortest_Å": 1.94, "mean_Å": 2.07}, "Ru": {"count": 2, "shortest_Å": 2.78, "mean_Å": 2.8}, "W": {"count": 1, "shortest_Å": 2.99, "mean_Å": 2.99}}, "charge_e": 1.12, "volume_Å³": 9.9, "moment_μB": 0.0}, "jump_Å": 2.46, "neighbours_left_behind": 10, "other_atoms_that_moved_over_1_Å": [], "band": [[0.0, 0.0], [0.2, 0.06], [0.6, 0.19], [0.8, 0.26], [1.1], [1.4, 0.27], [1.6], [1.9, -0.04], [2.1, -0.3], [2.4, -0.48], [2.5, -0.51]], "moved_with_spin": false, "rise_in_the_cell's_pressure_from_start_to_top_GPa": 0.49, "estimated_change_at_a_relaxed_volume_eV": {"barrier": 0.0}}}, {"hop": 3, "cell": 2, "between_sites_of": "Ru", "no_barrier": "From both sites the guest relaxed to within 1 Å of one place, so it makes no hop between them.", "substitution_energy_eV": {"r²SCAN": 0.24, "PBEsol": 0.36, "RPBE": 0.36}, "binding_to_the_vacancy_eV": {"r²SCAN": 0.37, "PBEsol": 0.45, "RPBE": 0.37}, "barrier_of_the_host's_own_atom_eV": {"r²SCAN": 1.18, "PBEsol": 1.12, "RPBE": 1.26}, "vacancy's_formation_energy_with_no_guest_eV": {"r²SCAN": 0.17, "PBEsol": 0.48, "RPBE": 0.08}, "in_r²SCAN": {"with_no_vacancy": {"distance_from_the_site_Å": 0.1, "neighbours": {"N": {"count": 1, "shortest_Å": 2.11, "mean_Å": 2.11}, "Ru": {"count": 7, "shortest_Å": 2.55, "mean_Å": 2.7}, "W": {"count": 3, "shortest_Å": 2.67, "mean_Å": 2.72}}, "charge_e": 0.33, "volume_Å³": 10.8, "moment_μB": 0.0}, "at_the_start": {"neighbours": {"N": {"count": 1, "shortest_Å": 2.04, "mean_Å": 2.04}, "Ru": {"count": 6, "shortest_Å": 2.53, "mean_Å": 2.76}, "W": {"count": 3, "shortest_Å": 2.7, "mean_Å": 2.82}}, "charge_e": 0.43, "volume_Å³": 12.3, "moment_μB": 0.0, "atoms_near": "N -1.79 -0.49 -0.84; Ru 2.23 -1.19 -0.13; Ru -1.70 1.68 -1.11; W 2.22 1.37 0.71; Ru -1.96 1.24 1.45; Ru 0.28 -2.71 0.60; W 0.63 -1.25 2.47; Ru 0.37 1.29 2.55; W -2.17 -1.71 0.98; Ru -0.07 2.93 0.55; W 0.59 2.71 -1.97; Ru 2.61 0.60 -2.14"}}}, {"hop": 4, "cell": 3, "between_sites_of": "Ru", "barrier_eV": {"PBEsol": 0.22, "RPBE": 0.16}, "end_over_start_eV": {"r²SCAN": -0.54, "PBEsol": -0.47, "RPBE": -0.56}, "substitution_energy_eV": {"PBEsol": -0.11, "RPBE": -0.11}, "binding_to_the_vacancy_eV": {"RPBE": 0.28}, "activation_over_the_host's_own_atom_eV": {"PBEsol": -0.66, "RPBE": -0.58}, "barrier_of_the_host's_own_atom_eV": {"PBEsol": 0.64, "RPBE": 0.46}, "log10_of_the_hop's_rate_per_s": {"100 °C": {"r²SCAN": 9.5, "PBEsol": 9.9, "RPBE": 10.7, "spread": 1.2}, "400 °C": {"r²SCAN": 11.3, "PBEsol": 11.5, "RPBE": 12.0, "spread": 0.7}}, "in_r²SCAN": {"with_no_vacancy": {"distance_from_the_site_Å": 0.2, "neighbours": {"N": {"count": 1, "shortest_Å": 2.1, "mean_Å": 2.1}, "Ru": {"count": 5, "shortest_Å": 2.56, "mean_Å": 2.65}, "W": {"count": 4, "shortest_Å": 2.81, "mean_Å": 2.9}}, "charge_e": 0.45, "volume_Å³": 11.0, "moment_μB": 0.0}, "at_the_start": {"neighbours": {"N": {"count": 2, "shortest_Å": 2.22, "mean_Å": 2.3}, "Ru": {"count": 4, "shortest_Å": 2.57, "mean_Å": 2.67}, "W": {"count": 4, "shortest_Å": 2.79, "mean_Å": 2.87}}, "charge_e": 0.46, "volume_Å³": 12.1, "moment_μB": 0.0}, "at_the_top": {"neighbours": {"N": {"count": 1, "shortest_Å": 2.34, "mean_Å": 2.34}, "Ru": {"count": 4, "shortest_Å": 2.45, "mean_Å": 2.78}, "W": {"count": 4, "shortest_Å": 2.61, "mean_Å": 2.88}}, "charge_e": 0.39, "volume_Å³": 12.9, "moment_μB": 0.0, "atoms_near": "N -1.93 -1.27 -0.37; Ru -0.50 2.21 -0.93; Ru 1.98 1.58 -0.06; W -0.92 -2.12 1.21; W 2.53 -0.52 1.13; N 1.03 -1.92 1.83; W -2.16 -0.05 -1.98; N -0.43 -0.73 -2.85; Ru -2.72 -0.33 1.33; Ru 2.49 -0.48 -1.76; W 1.46 -2.79 -0.15; Ru 0.35 3.03 1.39; W -2.28 2.22 1.20; Ru 0.81 -0.59 3.31"}, "moving_most_across_the_top": "the guest", "at_the_end": {"neighbours": {"Ru": {"count": 6, "shortest_Å": 2.56, "mean_Å": 2.68}, "W": {"count": 5, "shortest_Å": 2.78, "mean_Å": 2.93}}, "charge_e": 0.2, "volume_Å³": 12.6, "moment_μB": 0.0}, "jump_Å": 2.28, "neighbours_left_behind": 6, "other_atoms_that_moved_over_1_Å": [], "band": [[0.0, 0.0], [0.6], [0.8, 0.19], [1.1, 0.13], [1.6, -0.23], [2.0, -0.54], [2.3, -0.63]], "moved_with_spin": false, "rise_in_the_cell's_pressure_from_start_to_top_GPa": 0.07, "estimated_change_at_a_relaxed_volume_eV": {"barrier": 0.0}}}], "run_times": ["r²SCAN relaxations and elastic bands in our DFT code, for a hop into a vacancy, 3 runs (107 atoms): 35 to 79 s each on one H200.", "searches for lower electronic states, and single points in r²SCAN, PBEsol and RPBE, in our DFT code, 6 runs (107 to 108 atoms): 39 to 167 s each on one H200.", "a search for paths on the learned potential PET-MAD-S 1.6, 4 runs (107 atoms): 71 to 616 s each on 4 vCPUs (Intel Xeon).", "r²SCAN relaxations and elastic bands in our DFT code, for a hop into a vacancy, 5 runs (107 atoms): 25 to 41 s each on one H100.", "searches for lower electronic states, and single points in r²SCAN, PBEsol and RPBE, in our DFT code, 9 runs (107 to 108 atoms): 37 to 114 s each on one H100.", "r²SCAN relaxations in our DFT code, of a guest on the host's site, 4 runs (108 atoms): 173 to 581 s each on 8 vCPUs (AMD EPYC 9755, Intel Xeon 6975P-C).", "r²SCAN relaxation of an element's crystal in our DFT code, 3 runs (1 to 2 atoms): 9 to 12 s each on 8 vCPUs (AMD EPYC).", "PBEsol relaxation of an element's crystal in our DFT code, 3 runs (1 to 2 atoms): 6 to 9 s each on 8 vCPUs (AMD EPYC).", "RPBE relaxation of an element's crystal in our DFT code, 3 runs (1 to 2 atoms): 7 to 8 s each on 8 vCPUs (AMD EPYC)."]}